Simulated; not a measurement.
{"formula": "LaNi2P2", "space_group": "I4/mmm", "property": "orbital make-up of the electronic states", "method": {"name": "r²SCAN, with Löwdin's projections of the states", "program": "our DFT code", "known_error": "In our tests on 61 crystals, our DFT code and VASP agreed within 0.05 eV on a centre and 1 point on a share nine times in ten, but another choice of orbitals often changes a share by 10 to 60% of itself, and typically moves a centre by 0.1 eV, or by 0.3 for an early metal's d and 0.7 for a metal's p."}, "notes": ["Our DFT code projects the states on free atoms' orbitals, made orthogonal by Löwdin's method, and our own script averages over energy, so counts and shares are approximate.", "A shell's centre is the mean energy of the middle 80% of its filled states, over all its element's atoms, and its marks are the means around their 10% and 90% points. Its count includes its share of the bonds, so a formally empty shell has one too.", "Energies are from the Fermi level, and states are counted down to −12 eV, or −17 for La 5d and P 3p. A shell may have gaps between its marks, so its centre is a mean and needn't be a level. Weight in a distant band can pull a mark far out, and the centre too.", "Densities of states are of both spins, and are converged to about 5%, except beside narrow peaks and in dips. Those at the Fermi level are averaged over about 0.1 eV, so beside a steep edge they take in its tail.", "The rest of the states lies in shells that aren't named, such as most elements' outer s, or in no orbital, as between the atoms. Most metals' empty p shells aren't projected on, so their neighbours' counts and shares take in part of that weight.", "The d shell of La is wide enough to take in part of the neighbours' states, so its weight in the filled states and at the Fermi level can be too high.", "The f shell of La is empty in the free atom, so its count is mixed in from other states, and its weight in the filled states and at the Fermi level depends much on the projection."], "caution": "The crystal's structure or ground state is in some doubt; see the notes after the results.", "structure": {"cell": {"a": 3.902, "c": 10.529}, "sites": [["La", "2a", 0, 0, 0], ["Ni", "4d", 0, 0.5, 0.25], ["P", "4e", 0, 0, 0.3559]], "relaxed_in": "r²SCAN", "starting_structure": "a measured one from the Crystallography Open Database"}, "values": {"filled_shells": {"La 5d": {"electrons_per_atom": 2.3, "centre_eV": null, "lower_mark_eV": null, "upper_mark_eV": -0.4}, "La 4f": {"electrons_per_atom": 0.2, "centre_eV": -2.04, "lower_mark_eV": -6.0, "upper_mark_eV": -0.2}, "Ni 3d": {"electrons_per_atom": 8.9, "centre_eV": -2.37, "lower_mark_eV": -4.4, "upper_mark_eV": -0.7}, "P 3p": {"electrons_per_atom": 3.7, "centre_eV": -4.28, "lower_mark_eV": -6.1, "upper_mark_eV": -1.0}}, "states_at_the_fermi_level_per_eV_per_atom": 0.61, "mean_states_per_eV_per_atom_in_ranges_from_the_fermi_level": {"−1.5 to 0 eV": 0.77, "−0.3 to 0 eV": 0.75, "0 to 0.3 eV": 0.51, "0 to 1.5 eV": 0.39}, "shares_at_the_fermi_level_percent": {"Ni 3d": 43, "P 3p": 27, "La 5d": 18, "La 4f": 4, "the rest": 8}, "states_at_the_fermi_level_per_eV_per_atom_of_its_element": {"La 5d": 0.54, "La 4f": 0.13, "Ni 3d": 0.66, "P 3p": 0.42}}, "ground_state": {"method": "r²SCAN", "program": "our DFT code", "energy_above_hull_meV_per_atom": 14, "magnetic_order": "none"}, "notes_on_the_results": {"notes": ["Part of La 5d lies far down, among the s bands, which pull its lower mark down to −9.7 eV, and can pull its centre too, which comes out at −3.16 eV, so neither is given as a value.", "Within 1.5 eV of the Fermi level the density of states, per eV and atom and averaged over about 0.1 eV, is highest (1.52) at −0.65 eV. It stays above half of that from −0.88 to −0.18 eV. Within 1.5 eV of the Fermi level it is lowest (0.30) at +1.10 eV.", "The remaining notes are on the crystal's structure and ground state.", "Its cell's c ends 9% longer than in the measured structure from which it began, which is beyond the usual error."]}, "run_times": {"this_property": ["Our DFT code, r²SCAN single point with density of states (5 atoms, 10×10×10 k-mesh, 18×18×18 k-mesh for the density of states): 32 s on 4 vCPUs (AMD EPYC)."]}}